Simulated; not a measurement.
{"formula": "Dy2NiAs2", "space_group": "P6_3/mmc", "property": "Bader charges", "method": {"name": "r²SCAN, with Bader's analysis of the density", "program": "our DFT code", "known_error": "In our tests on ten compounds of lanthanides with 4f in the core, our DFT code's charge on the lanthanide was 0.03 to 0.08 e higher than VASP's, and no other element's differed by more."}, "notes": ["Sites are numbered by element in the order of the structure's list, and are given only where an element's atoms differ by 0.05 e or more.", "A Bader charge is not an oxidation state: in a salt it's usually smaller, and in an alloy it also counts how the atoms share the space.", "Our own script averages the atoms' charges, and gives any maximum of the density on a bond between two like atoms of a non-metal or metalloid to those atoms.", "Electrons between the atoms, as in an electride, count as an atom's unless the density has a maximum there.", "The remaining notes are on the crystal's structure and ground state.", "Dy is calculated as trivalent, with its 4f electrons held in the core, so their moment and levels are left out. Its PAW file is pslibrary's, regenerated with an added f projector that was set by agreement with VASP."], "structure": {"cell": {"a": 4.073, "c": 14.223}, "sites": [["Dy", "4f", "1/3", "2/3", 0.6175], ["Ni", "2b", 0, 0, 0.25], ["As", "2a", 0, 0, 0], ["As", "2c", "1/3", "2/3", 0.25]], "relaxed_in": "r²SCAN", "starting_structure": "a calculated one from the Materials Project"}, "values": {"mean_charges_e": {"Dy": 1.69, "Ni": -0.43, "As": -1.47}, "charges_of_unlike_sites_e": {"As1": -1.73, "As2": -1.21}, "mean_basin_volumes_Å3": {"Dy": 16.4, "Ni": 15.1, "As": 27.1}}, "ground_state": {"method": "r²SCAN", "program": "our DFT code", "energy_above_hull_meV_per_atom": 27, "magnetic_order_without_4f_moments": "none"}, "run_times": {"this_property": ["Our DFT code, r²SCAN single point with Bader charges (10 atoms, 576 k-points): 33 s on 4 vCPUs (AMD EPYC)."]}}